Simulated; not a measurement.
{"formula": "MgZrNi2", "space_group": "P4/mmm", "property": "plasma frequency and Fermi velocity", "method": {"name": "r²SCAN", "program": "The DFT code and BoltzTraP2 26.3.1", "known_error": "In our tests on 28 metals, its plasma frequencies missed the measured ones by 13% in the median and were mostly too high, most of all in the magnets Fe and FeSn, at 1.7 and 2.6 times the measured."}, "notes": ["BoltzTraP2 interpolated the bands from 288 irreducible k-points. The sums over the Fermi surface are at 300 K, without spin–orbit coupling. The plasma frequency is Drude's, unscreened. All electrons are taken to have one mean free path λ, which isn't calculated. Correlations that make electrons heavier are left out."], "caution": "The crystal's structure or ground state is in some doubt; see the notes after the results.", "structure": {"cell": {"a": 3.155, "c": 6.229}, "sites": [["Mg", "1a", 0, 0, 0], ["Zr", "1b", 0, 0, 0.5], ["Ni", "2h", 0.5, 0.5, 0.2629]], "relaxed_in": "r²SCAN", "starting_structure": "a calculated one from the Alexandria database"}, "values": {"plasma_frequency_eV": 5.37, "rms_fermi_velocity_1e5_m_per_s": 5.13, "resistivity_times_mean_free_path_1e-16_ohm_m2": 9.0, "lowest_plasma_frequency_eV": 5.27, "highest_plasma_frequency_eV": 5.55, "resistivity_times_mean_free_path_along_best_axis_1e-16_ohm_m2": 7.92, "resistivity_times_mean_free_path_along_worst_axis_1e-16_ohm_m2": 9.67}, "ground_state": {"method": "r²SCAN", "program": "dft", "energy_above_hull_meV_per_atom": 91, "magnetic_order": "none"}, "notes_on_the_results": {"notes": ["The plasma frequency is 5.27 eV in the ab plane and 5.55 along c, with a root mean square of 5.37. On their own k-mesh, these sums have 0.65 states per eV and atom at the Fermi level.", "The resistivity times λ is 9.67 × 10⁻¹⁶ Ω m² in the ab plane and 7.92 along c, with a harmonic mean of 9.00.", "The remaining notes are on the crystal's structure and ground state.", "Another structure of this formula, one from the Materials Project in space group Fm-3m, lies 52 meV per atom below the crystal."]}, "run_times": {"this_property": ["r²SCAN single point with band energies, 3 runs (4 atoms, 810 k-points): from 10 s (bands at 126 k-points) to 15 s (bands at 320 k-points) on 4 vCPUs (Intel Xeon), summing to 37 s.", "BoltzTraP2, band interpolation and Boltzmann transport, 2 runs (4 atoms): 6 s (3 bands, 126 irreducible k-points) and 6 s (4 bands, 288 irreducible k-points) on 4 vCPUs (AMD EPYC).", "Together these used 3.3 vCPU-minutes."]}}